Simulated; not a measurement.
{"material": "amorphous As₄₁Te₅₉", "nominal_atomic_percent": {"As": 41.0, "Te": 59.0}, "how_its_cells_were_made": "A learned potential (a NEP) cooled 6 melts of about 100 atoms (starting temperature 1200 K) at 0.7 K/ps, under 0.3 GPa, and another, PET-MAD, annealed them. VASP, in r²SCAN+rVV10 without spin, then relaxed each glass's atoms and volume at 0 K. The melts were cooled under a load, which was chosen to bring six trial glasses near their measured densities. So fast a quench leaves more disorder than a real glass has, and the composition may really crystallise or unmix.", "cell": "Number 3 of 6. One cell's values scatter about the glass's.", "atoms_in_the_cell": {"As": 40, "Te": 58}, "structure": {"method": "A learned potential's quench, last relaxed in r²SCAN+rVV10 by our DFT code.", "cubic_cell_side_angstrom": 14.779, "positions_angstrom": {"As": [[8.07, 3.64, 3.47], [11.53, 13.4, 10.23], [13.2, 0.86, 7.2], [6.55, 5.53, 13.25], [5.43, 8.77, 3.72], [5.18, 11.8, 6.03], [4.78, 2.8, 3.28], [5.55, 11.23, 13.39], [3.87, 7.4, 9.05], [12.64, 6.83, 0.24], [10.88, 2.05, 12.83], [14.27, 0.85, 11.01], [10.21, 11.39, 10.81], [1.58, 6.16, 6.4], [14.37, 8.61, 0.69], [13.64, 12.39, 9.56], [13.5, 10.62, 14.26], [14.16, 9.02, 3.13], [5.92, 0.98, 1.99], [6.81, 2.06, 13.72], [6.41, 9.7, 5.82], [9.16, 1.16, 6.22], [6.44, 4.04, 0.44], [5.0, 12.51, 3.64], [8.81, 4.25, 1.16], [0.24, 8.26, 6.38], [4.18, 5.47, 12.51], [7.5, 3.66, 11.87], [3.8, 7.26, 6.56], [1.97, 14.74, 2.19], [14.19, 3.84, 12.66], [2.31, 11.48, 14.23], [10.67, 3.13, 6.59], [12.67, 7.09, 3.4], [4.53, 8.24, 0.14], [10.24, 10.38, 8.5], [5.66, 12.21, 11.13], [6.55, 14.47, 4.04], [8.27, 10.85, 4.68], [14.72, 14.51, 8.79]], "Te": [[10.06, 4.87, 4.65], [3.37, 10.0, 9.02], [12.66, 3.0, 14.61], [1.43, 6.39, 9.66], [12.78, 13.98, 12.47], [7.3, 9.91, 2.33], [2.94, 9.91, 1.48], [8.48, 12.85, 14.03], [10.11, 9.05, 5.42], [5.45, 1.56, 5.54], [13.95, 6.45, 12.76], [12.63, 11.11, 7.48], [1.41, 2.99, 14.26], [0.74, 10.16, 12.61], [7.34, 8.71, 8.69], [14.56, 14.01, 5.74], [8.55, 7.27, 10.82], [9.95, 1.55, 9.59], [8.56, 12.33, 7.62], [3.4, 13.56, 11.27], [11.68, 13.67, 0.72], [2.96, 6.14, 14.74], [11.11, 7.53, 9.89], [12.8, 6.92, 6.03], [8.48, 7.13, 6.7], [12.48, 10.95, 3.78], [0.14, 12.53, 0.64], [8.82, 6.86, 1.79], [9.06, 1.18, 14.75], [2.16, 2.42, 6.41], [7.92, 10.24, 13.14], [10.31, 7.93, 14.41], [12.03, 2.28, 3.49], [4.22, 9.14, 12.46], [10.63, 11.32, 1.77], [2.58, 2.77, 9.2], [3.55, 2.9, 12.56], [4.09, 14.46, 0.72], [14.44, 5.22, 2.77], [14.53, 8.48, 8.97], [10.66, 13.74, 6.45], [2.21, 2.48, 2.95], [3.97, 14.25, 8.63], [1.97, 6.3, 3.73], [12.52, 2.71, 10.4], [9.43, 1.13, 3.56], [6.07, 6.15, 3.56], [6.33, 0.71, 8.93], [5.18, 3.47, 9.34], [11.94, 9.53, 11.66], [9.16, 4.01, 8.57], [9.85, 4.46, 12.68], [14.38, 3.26, 6.77], [13.1, 14.49, 3.17], [5.37, 5.18, 6.16], [2.75, 10.77, 6.43], [2.74, 13.55, 4.42], [7.5, 14.05, 11.64]]}}, "density": {"method": "The volume that VASP's r²SCAN+rVV10 gave after the learned potential's quench.", "known_error": "It was about 4% under the measured density in 32 chalcogenide glasses and films.", "g_per_cm3": 5.35}, "thermal_conductivity": {"method": "Calculated by the harmonic theory of Allen and Feldman, in r²SCAN+rVV10 without spin, by our plane-wave PAW DFT code. That relaxed the cell's atoms again at its volume, to 0.003 eV/Å, and found its force constants by perturbation theory, at 300 eV and Γ. They were interpolated to 4×4×4 wavevectors. The long-ranged forces of the Born charges are left out in this cell, and the levels there are smeared by 0.05 eV. A mode's diffusivity sums its couplings to the others by the heat flux, and we gave that sum's delta function a Gaussian's standard deviation of 0.3 meV, which is four spacings of the lower half of the modes. The modes have Bose–Einstein statistics, and the structure is frozen at every temperature. Anharmonicity, the long free paths of sound waves, any electrons' heat and a film's interfaces are left out.", "known_error": "It usually reads low, and it failed its check on changes. For about 35 chalcogenide glasses and films at room temperature, it gave a median of about 0.75 of the measured value, and 0.6 to 1.15 for eight in ten. Most bulk selenides read about 0.7, as did Ge₂Sb₂Te₅, the best-measured film, while one laboratory's films and two Te-rich glasses mostly read high. It followed the changes among bulk Ge–Ga–Se glasses, but among like tellurides it did worse than assuming none. Other temperatures are unchecked, and many such glasses soften or crystallise below 600 K.", "at_300_k_w_per_m_k": 0.122, "along_x_y_and_z_at_300_k_w_per_m_k": [0.12, 0.12, 0.126], "by_temperature_w_per_m_k": {"100 K": 0.115, "150 K": 0.119, "200 K": 0.121, "250 K": 0.121, "300 K": 0.122, "400 K": 0.122, "500 K": 0.122, "600 K": 0.122}, "notes_on_the_results": {"cautions": ["Its response to a field was very uneven, or off by over 10% by the program's estimate, so it was run again without the field."]}}, "run_times": ["r²SCAN+rVV10 relaxation, perturbation theory with a field and Allen–Feldman sums in our DFT code (98 atoms): 1,340 s on 16 vCPUs (AMD EPYC).", "r²SCAN+rVV10 relaxation, perturbation theory and Allen–Feldman sums in our DFT code (98 atoms): 970 s on 16 vCPUs (AMD EPYC)."]}